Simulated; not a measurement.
{"formula": "BaBe8As6", "space_group": "R-3", "property": "refractive index and optical absorption", "method": {"name": "r²SCAN by independent particles, moved to HSE06's gap, without excitons, local fields, phonons or spin–orbit coupling", "program": "dft", "known_error": "In our tests on 54 crystals with direct gaps over 1.2 eV, it missed the refractive index measured below the gap by 3% on average, while Abbe numbers were about a quarter too high, and absorption near the edge was often only half the measured."}, "notes": ["Coordinates of k are in the reciprocal axes of the conventional cell."], "caution": "Some of these results are doubtful; see the notes after them.", "values": {"refractive_index_at_long_wavelengths": 3.04, "electronic_permittivity": 9.26, "refractive_index_at_589_nm": 3.41, "refractive_index_at_589_nm_by_polarisation": {"across c": 3.43, "along c": 3.37}, "birefringence_at_long_wavelengths": 0.097, "birefringence_at_589_nm": 0.067, "abbe_number": null, "onset_of_direct_absorption_at_1_per_μm_eV": 1.54, "onset_above_band_gap_eV": 0.68, "onset_of_direct_absorption_at_10_per_μm_eV": 2.78, "direct_absorption_at_589_nm_per_μm": 4.2, "efficiency_of_an_ideal_solar_cell_0.5_μm_thick_by_direct_absorption_percent": 13.6}, "structure": {"cell": {"a": 9.737, "c": 9.759}, "sites": [["Ba", "3a", 0, 0, 0], ["Be", "6c", 0, 0, 0.3317], ["Be", "18f", 0.056, 0.2485, 0.4233], ["As", "18f", 0.053, 0.2458, 0.6595]], "relaxed_in": "r²SCAN", "starting_structure": "a calculated one from the Alexandria database"}, "ground_state": {"method": "r²SCAN", "program": "dft", "energy_above_hull_meV_per_atom": 71, "magnetic_order": "none"}, "notes_on_the_results": {"notes": ["Every transition is moved up by 0.24 eV, which makes the least direct gap 1.52 eV, as in HSE06. The band gap in HSE06 is 0.86 eV, and without phonons nothing is absorbed between the two.", "The transition across r²SCAN's least direct gap, at a point near k = (0.27, 0.61, 0.04), is weak: its Kane energy 2|p|²/m is 0.15 eV, as a mean over polarisations (0.13 across c and 0.19 along c). The first transition at that point whose mean Kane energy is 1 eV or more lies 2.22 eV higher.", "The polarisations' onsets lie close together: their spread, from where one reaches 1 per μm to where all do, is 0.02 eV.", "Up to 9 eV, the mean ε₂, smoothed by 0.1 eV, has a peak of 17 at 5.2 eV.", "Light of 589 nm lies above the direct gap, so the index there is the real part of a complex one, which we haven't tested and which can change fast with the wavelength. The mean index rises by 0.2476 from 656 to 486 nm, for an Abbe number of 9.7, which doesn't count, since the crystal absorbs at or near those wavelengths.", "Sunlight (AM1.5G) offers 52.1 mA/cm² above the band gap of 0.86 eV, of which a film 500 nm thick on a mirror, with no reflection at its front, absorbs 26.5 by direct transitions. With only the radiative loss of a perfect absorber with that gap, a film's efficiency would be 13.6%. With so indirect a gap a real film also absorbs with a phonon's help, as silicon does, and could be far more efficient.", "Spin–orbit coupling, which is left out, narrows the band gap by 0.12 eV, but hardly changes the least direct one.", "The onsets share the error of HSE06's gap. In our tests on 27 semiconductors to which it gave under 1 eV, HSE06 missed the measured gap by 0.2 eV on average.", "The remaining notes are on the crystal's structure and ground state.", "At its size, the gap in r²SCAN is typically 20 to 40% too narrow, by our tests, and can be under half the real one."]}, "run_times": {"this_property": ["HSE06 single point with band energies (15 atoms, 81 k-points, bands at 6 k-points): 56 s on 16 vCPUs (Intel Xeon).", "r²SCAN single point with independent-particle optics (15 atoms, 128 k-points, 117 bands, k·p interpolation between the k-points): 67 s on 4 vCPUs (Intel Xeon).", "r²SCAN single point with independent-particle optics (15 atoms, 128 k-points, 1 k-point for the optics, 26 empty bands): 23 s on 4 vCPUs (Intel Xeon).", "Together these used 21 vCPU-minutes."]}}